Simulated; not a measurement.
{"formula": "YbPt", "space_group": "Pnma", "property": "optical response and colour of a metal", "method": {"name": "r²SCAN", "program": "dft", "known_error": "In our tests on 21 metals, its reflectance near 633 nm missed the measured one by 4 percentage points in the median, but by 19 to 28 in copper, TiN and AuAl₂, and in an earlier test by 38 in VN."}, "notes": ["The spectrum is that of independent particles, without local fields or spin–orbit coupling. The free electrons' damping isn't calculated, but taken as 0.1 eV. The transitions between bands are smeared by 0.1 eV, and their lifetimes, which would smooth peaks and dips, are left out.", "A reflectance is a flat surface's at normal incidence, and the colour is that of its mirror reflection in daylight. They and ε are means over polarisations. The film is free-standing and has that mean ε, and the sunlight is AM1.5G. The sphere is far smaller than the wavelength, and a value for a range is a mean over photon energy.", "These are the figures of the magnetic order that is given, and can change much with that order. The plasma energy and colour can be far off if the moments are false. Correlation, which makes the electrons of a narrow f band heavier, is left out, so the real plasma energies are probably lower. r²SCAN misplaces the f levels of Yb, so the transitions from or to them are unreliable.", "The lowest plasmon is taken as the first energy at which ε₁ rises through zero with an ε₂ under 2, or under 5 if that zero is sharp. The strongest peak of energy loss can lie far higher. Over 8 eV ε₁ often grazes zero, so the plasmon can be many eV wide, and another zero could have counted. Its energy hasn't been tested against measurement.", "The remaining notes are on the crystal's structure and ground state.", "A real form can lie above another if it is made at high pressure or temperature. DFT can also misrank two forms, as r²SCAN puts rutile above anatase, and hcp Co above bcc.", "r²SCAN binds trivalent Yb too weakly, by about 0.6 eV for each Yb atom beyond its usual error, and divalent YbCl₂ by 0.4, in our tests against measurement. It also puts Yb's filled 4f levels too high, which narrows the gap of a compound of divalent Yb or closes it.", "r²SCAN can give a metal moments that are too large, or that the real one lacks, and can choose the wrong order."], "caution": "The crystal's structure or ground state is in some doubt; see the notes after the results.", "values": {"unscreened_plasma_energy_of_free_electrons_eV": 2.04, "least_unscreened_plasma_energy_over_polarisations_eV": 1.62, "polarisation_of_plasmon_and_onset": "along a", "lowest_plasmon_eV": 11.31, "interband_onset_eV": null, "reflectance_percent": {"450 nm": 48, "550 nm": 51, "633 nm": 53, "650 nm": 52}, "permittivity_at_633_nm": {"ε1": 1.9, "ε2": 21}, "interband_ε2": {"0.5 eV": 54, "0.75 eV": 31, "1 eV": 30, "1.25 eV": 27, "1.5 eV": 20, "2 eV": 21, "3 eV": 12, "5 eV": 6.9}, "colour_CIELAB": {"L*": 77, "a*": 0, "b*": 3, "C*": 3}, "sunlight_absorbed_by_an_opaque_piece_percent": 46, "daylight_through_a_10_nm_film_percent": 25, "width_of_hyperbolic_range_eV": 0.0, "absorption_of_a_small_sphere_in_water_um2_per_um3": {"400 to 700 nm": 16, "700 to 1350 nm": 5.9}, "mean_interband_ε2_from_800_to_2500_nm": 30}, "structure": {"cell": {"a": 7.158, "b": 4.333, "c": 5.603}, "sites": [["Yb", "4c", 0.1807, 0.25, 0.1364], ["Pt", "4c", 0.0412, 0.25, 0.6508]], "relaxed_in": "r²SCAN", "starting_structure": "a measured one from the Crystallography Open Database"}, "ground_state": {"method": "r²SCAN", "program": "dft", "energy_above_hull_meV_per_atom": 7, "magnetic_order": "antiferromagnetic", "kind_of_order_is_decided_in_this_method": false}, "notes_on_the_results": {"notes": ["The DFT code found the electrons' ground state again for the spectrum, with its own PAW datasets, at the structure that an earlier build had relaxed. The spectrum's ε₁ includes, at each photon energy, the part from the empty bands above those that are summed, and from the atoms' cores where their datasets allow that.", "The free electrons' plasma energy is 2.04 eV (2.4 along a, 1.6 along b and 2.0 along c). The plasmon is given for light polarised along a, where the crystal conducts best. That polarisation's ε₁ first rises through zero at 0.92 eV, but with an ε₂ of 28 that is too damped to count as a plasmon. The lowest zero that is sharp, or has little loss, is the plasmon at 11.31 eV.", "For light polarised along a, the ε₂ of the transitions between bands is already over 1 at 0.3 eV, the lowest energy that is looked at, so no onset is given. A clear window, in which it stays under 1 just above the plasmon, is looked for only where the plasmon lies under 5 eV.", "At 633 nm, by axis, ε is 3.9 + 20i along a, −0.99 + 25i along b and 2.9 + 19i along c. Depending on the polarisation, it reflects 51% along a, 58% along b and 50% along c, a contrast of 8 points.", "The absorption of a small sphere of it in water has no strong, clear peak between 0.5 and 5 eV, but rises to 67 μm² per μm³ by 5 eV. The sphere's plasmon needs ε₁ near −3.5 and a small ε₂.", "From 2.73 eV to 3.56 eV, ε₁ is negative for one polarisation and positive for another, and that is the widest of several such stretches. But to count as hyperbolic it has to be larger in size than ε₂ in both, and no such range is 0.05 eV wide. Within that stretch it comes nearest at 2.90 eV, where ε is −1.3 + 12i along a, −2.0 + 14i along b and 1.5 + 11i along c.", "ε₁ only grazes zero at the plasmon of 11.31 eV, so a small change in ε₁ would remove that crossing. At energies just above the plasmon it stays under 0.03, and it turns negative again at 11.67 eV. Its widest positive stretch after that is from 13.01 eV to the spectrum's end, at 24.00 eV.", "The remaining notes are on the crystal's structure and ground state.", "Its volume ends 5% larger than in the measured structure from which it began, which is beyond the usual error.", "The crystal lies 7 meV per atom above another structure of this formula, one built by analogy with a form of CePt, in space group Cmcm.", "The magnetic order is undecided, since the lowest states are too close to rank with confidence.", "Spin–orbit coupling takes the ground state's largest spin moment from 0.41 to 0.28 μB."]}, "run_times": {"this_property": ["r²SCAN single point with independent-particle optics (16 atoms, 240 k-points, 181 empty bands, k·p interpolation between 120 of the k-points, spin-polarised): 12 min on 16 vCPUs (Intel Xeon)."]}}